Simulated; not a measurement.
{"formula": "CaFeP2O7", "space_group": "P-1", "property": "magnetic ground state among collinear orders", "method": {"name": "r²SCAN+U (U = 2.5 eV on Fe)", "program": "dft", "known_error": "On oxides and halides with a U in our tests, it told rightly whether a magnet has a net moment or is an antiferromagnet in 158 of 184, missed measured ordered moments by 0.3 μB on average, and gave an order to 10 of 11 that really have none. Its competing phases and elements may have used one too. Put on one zero, their energies agreed within 0.13 meV per atom in nine of ten, but about one magnetic run in fifty ended in another state."}, "notes": ["The moments are spins alone, and a site's is that within a sphere whose radius is about 0.4 of its atom's shortest bond.", "A label such as O7 counts that element's sites, in the structure's order.", "In our tests on oxides, the gap in r²SCAN with a U missed measured ones by 0.5 eV on average, and was about as often too wide as too narrow."], "caution": "Some of these results are doubtful; see the notes after them.", "values": {"magnetic_order": "antiferromagnetic", "kind_of_order_is_decided_in_this_method": true, "net_moment_μB_per_formula_unit": 0.0, "site_moments_μB": {"Fe": [3.5, -3.5], "O7": [0.03, -0.03]}, "list_of_orders": [{"order": "the ground state's order (spins opposed in none of the Fe–Fe pairs at 3.34 Å, none at 4.83 Å, all at 5.18 Å and all at 5.34 Å)", "energy_meV_per_magnetic_atom": -1.9}, {"order": "spins opposed in none of the Fe–Fe pairs at 3.34 Å, none at 4.83 Å, all at 5.18 Å and none at 5.34 Å", "energy_meV_per_magnetic_atom": -1.6}, {"order": "spins opposed in none of the Fe–Fe pairs at 3.34 Å, all at 4.83 Å, all at 5.18 Å and all at 5.34 Å", "energy_meV_per_magnetic_atom": -1.2}, {"order": "spins opposed in none of the Fe–Fe pairs at 3.34 Å, all at 4.83 Å, none at 5.18 Å and all at 5.34 Å", "energy_meV_per_magnetic_atom": -1.2}, {"order": "spins opposed in all of the Fe–Fe pairs at 3.34 Å, none at 4.83 Å, all at 5.18 Å and all at 5.34 Å", "energy_meV_per_magnetic_atom": -0.9}, {"order": "parallel spins", "energy_meV_per_magnetic_atom": 0}]}, "structure": {"cell": {"a": 6.505, "b": 6.561, "c": 6.508, "alpha": 87.37, "beta": 67.38, "gamma": 82.38}, "sites": [["Ca", "2i", 0.2363, 0.1187, 0.2945], ["Fe", "2i", 0.3962, 0.3545, 0.7244], ["P", "2i", 0.1361, 0.6252, 0.1779], ["P", "2i", 0.2705, 0.859, 0.7613], ["O", "2i", 0.1028, 0.3737, 0.6518], ["O", "2i", 0.1009, 0.7671, 0.9815], ["O", "2i", 0.1255, 0.9429, 0.637], ["O", "2i", 0.2422, 0.4137, 0.0759], ["O", "2i", 0.2919, 0.7293, 0.2503], ["O", "2i", 0.3812, 0.0227, 0.8266], ["O", "2i", 0.4527, 0.6822, 0.6406]], "relaxed_in": "r²SCAN+U (U = 2.5 eV on Fe)", "starting_structure": "a calculated one from the Materials Project"}, "ground_state": {"method": "r²SCAN+U", "program": "dft", "energy_above_hull_meV_per_atom": 0}, "notes_on_the_results": {"notes": ["By their coarse meshes of k-points, the list's energies can be several meV off.", "Spins are parallel out to 4.83 Å, and opposed in all of the Fe–Fe pairs at 5.18 Å and in all at 5.34 Å. The spins form alternating (1 −1 0) layers, 4.1 Å apart.", "This is the lowest state found from 17 collinear starts. The list's distances and energies, per Fe, are from rougher runs with fewer k-points, on the structure relaxed from parallel spins. With the full k-points, and relaxed only where that promised a gain, this state lies 1.9 meV per Fe below parallel spins. Relaxing this order promised next to no gain, so its structure is the one to which the parallel start relaxed. The list leaves out further states, from −0.8 up.", "The electrons with a U may settle in several states, and this is the lowest that a search found in this cell."]}}